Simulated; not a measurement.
{"formula": "K2Cu3PdF12", "space_group": "C2", "property": "relaxed structure and formation energy", "method": {"name": "r²SCAN+U (U = 3 eV on Cu)", "program": "dft", "known_error": "On oxides, oxysalts and halides of mono- and divalent Cu in our tests, each left out of the fit of its elements' energies, it missed measured formation enthalpies by 0.02 eV per atom on average. Its competing phases and elements may have used any of our builds. Put on one zero, their energies agreed within 0.13 meV per atom in nine of ten, but about one magnetic run in fifty ended in another state."}, "notes": ["A learned potential took the relaxation's first steps, and DFT finished it. No distortion of lower symmetry was looked for, except any that an order of spins or orbitals brings, so the crystal may be unstable against one.", "The hull is built from a list of measured and predicted phases of these elements, in the same method. Most of those were relaxed by a learned potential and then loosely by DFT, which in a few left the potential's cell as it was.", "The energies of the metals with a U, and of O₂, F₂ and Cl₂, each have a shift that is fitted to measured formation enthalpies.", "A label such as Cu1 counts that element's sites, in the structure's order.", "The formation energy is relative to bcc K, Cu's fitted energy, fcc Pd (ferromagnetic in r²SCAN, unlike the real metal; the moments lower that metal by about 10 meV per Pd atom) and F₂'s fitted energy.", "Our list of phases has no other structure of this formula, so none was compared.", "Its gap is called direct or indirect in the zone of the magnetic cell, which is twice as large as the crystal's primitive cell and folds its bands.", "In our tests on five chlorides and bromides, the gap in r²SCAN with a U was up to 1.5 eV too narrow. We have tested no fluoride, whose gap may be several eV too narrow.", "r²SCAN+U can choose the wrong magnetic order, or give one to a crystal that really has none.", "Where Cu is beyond divalent, the gap and the moments can be false: r²SCAN with a U gave both to LaCuO₃, whose films are paramagnetic metals (Wang et al., arXiv:2504.07369, 2025)."], "caution": "Some of these results are doubtful; see the notes after them.", "structure": {"cell": {"a": 12.058, "b": 6.96, "c": 7.71, "beta": 121.23}, "sites": [["K", "4c", 0.0925, 0, 0.304], ["Cu", "2a", 0, 0.541, 0], ["Cu", "4c", 0.248, 0.2984, 0.001], ["Pd", "2b", 0, 0.5606, 0.5], ["F", "4c", 0.0804, 0.5655, 0.3407], ["F", "4c", 0.1162, 0.7626, 0.6605], ["F", "4c", 0.1197, 0.3633, 0.6657], ["F", "4c", 0.1213, 0.7441, 0.0606], ["F", "4c", 0.1243, 0.3422, 0.079], ["F", "4c", 0.1768, 0.0479, 0.9297]], "relaxed_in": "r²SCAN+U (U = 3 eV on Cu)", "before_relaxation": {"source": "a calculated one from the Alexandria database", "space_group": "R-3m", "cell": {"a": 7.04, "c": 19.788}, "sites": [["K", "6c", 0, 0, 0.3922], ["Cu", "9d", 0.5, 0, 0.5], ["Pd", "3a", 0, 0, 0], ["F", "18h", 0.1354, 0.8646, 0.1901], ["F", "18h", 0.1346, 0.8654, 0.945]]}}, "values": {"formation_energy_eV_per_atom": -2.076, "energy_above_hull_meV_per_atom": 38, "band_gap_eV": 2.43, "gap_is_direct": true, "least_direct_gap_eV": 2.43, "density_g_per_cm3": 3.62, "volume_Å3_per_atom": 15.37, "magnetic_order": "antiferromagnetic", "kind_of_order_is_decided_in_this_method": true, "net_moment_μB_per_formula_unit": 0.0, "dimensions_of_bonding": 3, "is_polar": true, "nearest_neighbours_Å": {"Cu–F": 1.89, "Pd–F": 1.92, "K–F": 2.74}, "neighbours": {"K": "13 F at 2.74 to 3.69 Å [2 more F at 3.84 to 3.95 Å]", "Cu1 and Cu2": "6 F (4 at 1.89 to 1.91 and 2 at 2.26 to 2.29 Å) [CuF₆ octahedron, uneven bonds, angles 80 to 103°]", "Pd": "6 F at 1.92 Å [PdF₆ octahedron, angles 86 to 93°]", "F1": "1 Pd at 1.92 Å, 1 Cu at 2.29 Å (Pd–F–Cu 133°) and 2 K at 3.05 and 3.47 Å", "F2": "1 Pd at 1.92 Å, 1 Cu at 2.26 Å (Pd–F–Cu 132°) and 2 K at 3.09 and 3.14 Å", "F3": "1 Pd at 1.92 Å, 1 Cu at 2.27 Å (Pd–F–Cu 137°) and 1 K at 3.49 Å", "F4": "2 Cu at 1.91 Å (136° apart) and 2 K at 2.74 and 3.19 Å", "F5 and F6": "2 Cu at 1.89 to 1.90 Å (129 to 133° apart) and 1 K at 2.80 to 3.08 Å"}, "shortest_distances_of_other_pairs_Å": {"Cu–Cu": 3.43, "K–Cu": 3.77, "K–Pd": 3.82, "Cu–Pd": 3.83}, "lowest_mixture_of_other_formulas": [{"formula": "CuF2", "space_group": "P2_1/c", "share_of_atoms": 0.5, "formation_energy_eV_per_atom": -1.878, "structure_is_from": "the Materials Project"}, {"formula": "K2PdF6", "space_group": "P-3m1", "share_of_atoms": 0.5, "formation_energy_eV_per_atom": -2.349, "structure_is_from": "the Materials Project"}], "energy_above_that_mixture_meV_per_atom": 38}, "notes_on_the_results": {"notes": ["The crystal's relaxation began in space group R-3m with 18 atoms in the primitive cell, and didn't keep that symmetry.", "Through its 6 F, each Cu shares corners with 4 Cu (Cu–F–Cu 129 to 136°) and 2 Pd. Through its 6 F, Pd shares corners with 6 Cu. That count leaves out K.", "Occupations of the d shells' natural orbitals, out of 1 for each spin, with U = 3 eV on Cu: Cu1, majority 1.00, 0.99 × 3, 0.98 and minority 1.00 × 2, 0.99, 0.98, 0.22; Cu2, majority 1.00, 0.99 × 3, 0.98 and minority 1.00 × 2, 0.99, 0.98, 0.22.", "The electrons with a U may settle in several states, and this is the lowest that a search found in this cell."]}, "run_times": {"relaxation_and_ground_state": ["The learned potential PET-MAD, first guess at the structure, which DFT may not use (18 atoms): 8 s on 4 vCPUs (Intel Xeon).", "r²SCAN+U single point, 8 runs (18 atoms): from 15 s (50 k-points, light settings) to 40 s (50 k-points, spin-polarised, light settings) on 4 vCPUs (Intel Xeon), summing to 3.9 min.", "r²SCAN+U single point, 10 runs (spin-polarised): from 9 s (18 atoms, 162 k-points) to 2.7 min (36 atoms, 100 k-points) on 16 vCPUs, summing to 5.8 min.", "r²SCAN+U search for the lowest filling of the orbitals, 3 runs (spin-polarised, light settings): from 20 s (18 atoms, 16 k-points) to 64 s (36 atoms, 8 k-points) on 4 vCPUs (Intel Xeon), summing to 2.0 min.", "r²SCAN+U relaxation, 3 runs (spin-polarised): from 33 s (36 atoms, 18 k-points, 9 steps) to 36 s (18 atoms, 36 k-points, 7 steps) on 16 vCPUs, summing to 1.7 min.", "r²SCAN+U single point with band energies, 2 runs (36 atoms, 100 k-points, spin-polarised): 2.6 min (bands at 55 k-points) and 3.0 min (bands at 56 k-points) on 16 vCPUs (Intel Xeon).", "Together these used 3.9 vCPU-hours."]}}